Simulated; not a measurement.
{"material": "amorphous B₀.₆Al₀.₄O₁.₅ on Si", "family": "amorphous insulators on silicon, germanium and other cubic channels", "design": {"channel": "Si", "host": "B", "guest": "Al", "share": 0.4, "nitrogen": 0}, "what": "band alignment of amorphous B₀.₆Al₀.₄O₁.₅ and Si(001), as the mean of 10 stacks", "method": "A stack is periodic, with two abrupt interfaces on Si(001), and has no native oxide, interlayer, hydrogen or fixed charge. The insulator has just enough extra anions to take the electrons of the faces' cut bonds. The insulator was melted and quenched between the faces by the learned potential PET-MAD, with every mass set to 25 u, under restraints that keep the channel whole, its back bonds free of anions, the anions apart and the film unpolarised. Then r²SCAN relaxed it for up to about eight steps at one k-point, with the channel's inner planes held, and lined up the two sides by the potentials at their atoms. The insulator's edges are medians over 6 cells of the glass alone, which PET-MAD quenched and r²SCAN relaxed. They are from PBE0 with 1/ε∞ of exact exchange, in one snapshot of PET-MAD's zero-point and 300 K vibrations. The channel's edges are HSE06's at r²SCAN's lattice, with the valence edge raised as spin–orbit coupling raises r²SCAN's. The code is our DFT code, but for the channel's lattice and spin–orbit shift and the glass's ε∞, which are VASP's. The optical permittivity is from r²SCAN in VASP.", "check_against_measurements": {"summary": "This method failed its check, against internal photoemission from one group on 12 channels and photoemission from seven groups on silicon. Between channels, a change in the insulator's conduction edge over the channel's valence edge was 0.68 eV off (root mean square), where 0.5 was allowed and predicting no change gives 0.70. A change of insulator was 0.69 eV off for electrons, against 0.64, and 0.87 for holes, against 0.92. Without silica, both were about twice as far off as predicting no change. Against internal photoemission, the conduction edges of insulators other than silica lay 0.5 eV too low on silicon, on average, and 0.5 eV too high on germanium. Barriers for holes were 0.7 eV too high on average, and Al₂O₃'s and HfO₂'s on silicon 0.9 to 2.3 eV too high. Nine of the alloy channels weren't compared, SiGe among them. The channel's gap, which the barrier for electrons subtracts, is unchecked, as are the density, the permittivity and the bonds.", "properties": {}}, "caveats": ["The potential feels no long-range field, and it sets where the ions near the interface end up, and so the interface's dipole. Melting eight pairs again in r²SCAN moved their mean barriers by up to 0.7 eV, and the standard errors leave that out.", "A stack has a gap if r²SCAN gives it over 0.3 eV at its one k-point. The others are averaged in, and the mean is unsound if they are the majority.", "By our own rule, a cell is partly crystallised if its cations' strongest Bragg peak is over half a perfect crystal's. Glassy ones have 0.15 to 0.4 of it, and some lie between.", "The hybrid's gaps of these glasses can miss those of real films by about 2 eV either way. Silica's is 9.9 eV against a measured 8.9 (Afanas'ev and Stesmans, 2000)."], "percent_of_stacks_with_a_gap": 90.0, "channel_gap_ev": 1.117, "values": {"electron_barrier_ev": 2.439, "hole_barrier_ev": 5.264, "insulator_gap_ev": 8.82, "density_g_cm3": 2.106, "optical_permittivity": 2.21}, "standard_errors_of_sampling": {"electron_barrier_ev": 0.218, "hole_barrier_ev": 0.258, "insulator_gap_ev": 0.176, "density_g_cm3": 0.049, "optical_permittivity": 0.032}, "standard_deviation_between_stacks_ev": 0.666, "with_the_glass_edges_from": {"r2scan": {"electron_barrier_ev": 1.392, "hole_barrier_ev": 2.861}, "hse06": {"electron_barrier_ev": 1.637, "hole_barrier_ev": 3.714}, "dielectric_dependent_pbe0_at_rest": {"electron_barrier_ev": 2.624, "hole_barrier_ev": 5.505}}, "partly_crystallised_but_counted_with_the_rest": {"stacks": "0 of 10", "cells_of_the_glass": "0 of 6"}, "definitions": "The barrier for holes is the channel's valence edge less the insulator's, and that for electrons is the insulator's conduction edge less the channel's. By our own rule, the glass's valence edge passes over one filled level for every 20 anions, which in oxides usually puts it 0.2 to 0.7 eV under the highest, and with nitrogen can put it further. Its conduction edge passes over up to as many empty levels that are spread over fewer than ten atoms.", "run_times": ["r²SCAN and HSE06 on the channel's crystal in our DFT code (8 atoms): 26 s on 16 vCPUs (Intel Xeon).", "melt, quench and vibrations of the glass with PET-MAD, 6 runs (125 atoms): 2,730 to 4,845 s each on 4 vCPUs (AMD EPYC).", "r²SCAN relaxation of the glass in our DFT code, 6 runs (125 atoms): 120 to 436 s each on 16 vCPUs (AMD EPYC, Intel Xeon).", "levels of the glass in our DFT code, once with HSE06 and twice with dielectric-dependent PBE0, 6 runs (125 atoms): 251 to 324 s each on 16 vCPUs (AMD EPYC, Intel Xeon).", "melt and quench of the insulator on the channel with PET-MAD, 10 runs (249 atoms): 759 to 1,491 s each on 16 vCPUs (AMD EPYC, Intel Xeon).", "r²SCAN relaxation of the stack in our DFT code, 10 runs (249 atoms): 103 to 254 s each on 16 vCPUs (AMD EPYC, Intel Xeon)."]}